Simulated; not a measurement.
{"formula": "LuPd", "space_group": "Pm-3m", "property": "relaxed structure and ground state", "method": {"name": "vdW-DF3-opt2", "program": "VASP 6.6.1", "in_general": "The crystal is relaxed with density functional theory in VASP, a plane-wave PAW code, using vdW-DF3-opt2, a nonlocal van der Waals functional, with spin. DFT starts from a learned potential's guess (PET-MAD or PET-OMat) where that lies near the starting structure, and from the starting structure too where the guess goes far. A few collinear magnetic orders are tried wherever a moment survives, and the relaxation keeps the starting symmetry unless such an order lowers it. All this is at 0 K, for perfectly ordered crystals, without zero-point energy, spin–orbit coupling or a Hubbard U. VASP gives the energies, forces and stresses, and our own optimiser moves the atoms and the cell, with the stress corrected for the finite cutoff."}, "values": {"volume_Å3_per_atom": 19.84, "density_g_per_cm3": 11.78, "formation_energy_eV_per_atom": -0.928, "band_gap_eV": 0.0, "magnetic_order": "none"}, "structure": {"cell": {"a": 3.411}, "sites": [["Lu", "1a", 0, 0, 0], ["Pd", "1b", 0.5, 0.5, 0.5]], "relaxed_in": "vdW-DF3-opt2", "starting_structure": "a measured one from the Crystallography Open Database", "before_relaxation": {"space_group": "Pm-3m", "cell": {"a": 3.422}, "sites": [["Lu", "1a", 0, 0, 0], ["Pd", "1b", 0.5, 0.5, 0.5]]}}, "measured": ["Measured at an unlisted temperature: a = 3.422 Å (Walter and Wohlleben, Physical Review B 35, 3576, 1987; COD 1523057). The relaxed volume is 1.0% smaller."], "notes_on_the_results": {"notes": ["Relaxed LuPd: space group Pm-3m, 2 atoms in the primitive cell, 19.84 Å³ per atom, 11.78 g/cm³", "Neighbours: Lu has 8 Pd at 2.95 Å and 6 Lu at 3.41 Å. Pd has 8 Lu at 2.95 Å and 6 Pd at 3.41 Å.", "Formation energy: −0.928 eV per atom, from hcp Lu (space group P6_3/mmc) and fcc Pd (space group Fm-3m, ferromagnetic in vdW-DF3-opt2, unlike the real metal).", "Magnetism: no moments. No lower state came from starting with parallel spins.", "Band gap (vdW-DF3-opt2): none, so it is a metal. The density of states at the Fermi level, averaged over about 0.1 eV, is 0.57 per eV per atom."]}, "run_times": {"this_calculation": ["VASP, vdW-DF3-opt2 single point, 3 runs (2 atoms, light settings): from 14 s (108 k-points, spin-polarised) to 24 s (11×11×11 k-mesh, spin-polarised) on 16 vCPUs (AMD EPYC), summing to 55 s.", "The learned potential PET-OMat, finite-difference Hessian to precondition DFT's relaxation, 2 runs (2 atoms): 8 to 9 s each on 4 vCPUs (AMD EPYC).", "VASP, vdW-DF3-opt2 relaxation, 2 runs (2 atoms): 60 s (2,916 k-points, 3 steps) and 73 s (1,372 k-points, 7 steps) on 16 vCPUs (AMD EPYC).", "VASP, vdW-DF3-opt2 single point with band energies (2 atoms, 1,024 k-points, bands at 118 k-points): 27 s on 16 vCPUs (AMD EPYC).", "Together these used 58 vCPU-minutes."]}}